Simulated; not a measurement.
{"formula": "PoS2", "space_group": "C2/m", "property": "effective masses", "method": {"name": "r²SCAN+rVV10 without spin–orbit coupling or phonons, as the bare bands' conductivity masses, averaged over each edge's carriers at 300 K", "program": "The DFT code and BoltzTraP2 26.3.1"}, "notes": ["The layers lie in the bc plane.", "A carrier's mass is the harmonic mean over directions.", "The distance to the next band is the least at one k-point, among the states within 0.1 eV of the edge.", "Spin–orbit coupling on its heavy atoms can change the masses markedly.", "Coordinates of k are in the reciprocal axes of the conventional cell.", "The remaining notes are on the crystal's structure and ground state.", "Nearly all the compounds of Po from which the hull is built are copies of like elements' compounds, so a missing competing phase is likelier than usual.", "Without spin–orbit coupling, the gap in r²SCAN+rVV10 of a compound of Pb, Bi or Po can be far wider than the real one, as it is in PbTe and Bi₂Te₃.", "With spin–orbit coupling a gap in r²SCAN+rVV10 is usually too narrow, so it needn't be nearer the real one than the gap without."], "caution": "Some of these results are doubtful; see the notes after them.", "structure": {"cell": {"a": 8.216, "b": 3.912, "c": 5.029, "beta": 91.37}, "sites": [["Po", "2a", 0, 0, 0], ["S", "4i", 0.4047, 0, 0.358]], "relaxed_in": "r²SCAN+rVV10", "starting_structure": "a guess, made by putting other elements into another crystal's structure, with its cell estimated from like compounds, by learned potentials and a fit to DFT's volumes"}, "values": {"electron_mass_mₑ": 0.52, "electron_masses_by_direction_mₑ": {"along b": 0.3, "at 22° from c": 0.57, "at 8° from [101]": 1.6}, "electron_mass_within_layers_mₑ": 0.4, "electron_density_of_states_mass_mₑ": 1.4, "effective_density_of_conduction_states_at_300_K_per_cm3": 4.2e+19, "conduction_bottom_at": "near k = (0.48, 0, −0.24)", "distance_to_the_next_conduction_band_eV": 0.45, "hole_mass_mₑ": 0.35, "hole_masses_by_direction_mₑ": {"along b": 0.23, "at 12° from c": 0.3, "at 12° from the normal to the bc plane": 0.99}, "hole_mass_within_layers_mₑ": 0.26, "hole_density_of_states_mass_mₑ": 0.55, "effective_density_of_valence_states_at_300_K_per_cm3": 1e+19, "valence_top_at": "zone-boundary point k = (1, 0, 0)", "distance_to_the_next_valence_band_eV": 0.55}, "ground_state": {"method": "r²SCAN+rVV10", "program": "dft", "energy_above_hull_meV_per_atom": 11, "magnetic_order": "none"}, "notes_on_the_results": {"notes": ["The remaining notes are on the crystal's structure and ground state.", "The crystal's relaxation began in space group C2 with 3 atoms in the primitive cell, and ended within 0.03 Å of the higher symmetry of space group C2/m."], "on_the_method": {"known_error": "Spin–orbit coupling takes much of this crystal's gap, so these masses can be far off, which our tests don't cover."}}, "run_times": {"this_property": ["r²SCAN+rVV10 single point with band energies, 6 runs (3 atoms, 120 k-points): from 9 s (bands at 1 k-point) to 23 s (bands at 281 k-points) on 4 vCPUs (Intel Xeon), summing to 1.9 min.", "BoltzTraP2, band interpolation and Boltzmann transport (3 atoms, 3 bands, 669 irreducible k-points): 11 s on 4 vCPUs (Intel Xeon).", "Together these used 8.4 vCPU-minutes."]}}